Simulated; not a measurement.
{"formula": "HfPt9Zn2", "space_group": "P4/mmm", "property": "plasma frequency and Fermi velocity", "method": {"name": "r²SCAN", "program": "The DFT code and BoltzTraP2 26.3.1", "known_error": "In our tests on 28 metals, its plasma frequencies missed the measured ones by 13% in the median and were mostly too high, most of all in the magnets Fe and FeSn, at 1.7 and 2.6 times the measured."}, "notes": ["BoltzTraP2 interpolated the bands from 300 irreducible k-points. The sums over the Fermi surface are at 300 K, without spin–orbit coupling. The plasma frequency is Drude's, unscreened. All electrons are taken to have one mean free path λ, which isn't calculated. Correlations that make electrons heavier are left out."], "values": {"plasma_frequency_eV": 4.47, "rms_fermi_velocity_1e5_m_per_s": 4.1, "resistivity_times_mean_free_path_1e-16_ohm_m2": 11.0, "lowest_plasma_frequency_eV": 3.34, "highest_plasma_frequency_eV": 4.94, "resistivity_times_mean_free_path_along_best_axis_1e-16_ohm_m2": 9.0, "resistivity_times_mean_free_path_along_worst_axis_1e-16_ohm_m2": 19.3}, "structure": {"cell": {"a": 3.945, "c": 11.724}, "sites": [["Hf", "1a", 0, 0, 0], ["Pt", "1c", 0.5, 0.5, 0], ["Pt", "2e", 0, 0.5, 0.5], ["Pt", "2h", 0.5, 0.5, 0.3357], ["Pt", "4i", 0, 0.5, 0.1711], ["Zn", "2g", 0, 0, 0.3405]], "relaxed_in": "r²SCAN", "starting_structure": "a calculated one from the Alexandria database"}, "ground_state": {"method": "r²SCAN", "program": "dft", "energy_above_hull_meV_per_atom": 7, "magnetic_order": "none"}, "notes_on_the_results": {"notes": ["The plasma frequency is 4.94 eV in the ab plane and 3.34 along c, with a root mean square of 4.47. On their own k-mesh, these sums have 0.69 states per eV and atom at the Fermi level.", "The resistivity times λ is 9.00 × 10⁻¹⁶ Ω m² in the ab plane and 19.3 along c, with a harmonic mean of 11.0."]}, "run_times": {"this_property": ["r²SCAN single point with band energies (12 atoms, 256 k-points, bands at 56 k-points): 23 s on 4 vCPUs (AMD EPYC).", "r²SCAN single point with band energies, 4 runs (12 atoms, 256 k-points): from 14 s (bands at 126 k-points) to 38 s (bands at 320 k-points) on 16 vCPUs (AMD EPYC), summing to 1.7 min.", "BoltzTraP2, band interpolation and Boltzmann transport, 3 runs (12 atoms, 11 bands): from 5 s (56 irreducible k-points) to 7 s (300 irreducible k-points) on 4 vCPUs (AMD EPYC), summing to 17 s.", "Together these used 30 vCPU-minutes."]}}